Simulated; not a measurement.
{"formula": "TiMnCo2Rh2Al2", "space_group": "P-4m2", "property": "magnetocrystalline anisotropy and orbital moments", "method": {"name": "r²SCAN with spin–orbit coupling, in the projected form, by second variation, summed by tetrahedra, without the spins' canting", "program": "dft", "known_error": "On 20 ferromagnetic metals in our tests, given their measured structures and orders, it had the measured easy direction for 16 and the anisotropy constant within a factor of two for 10, but another order can reverse its sign. r²SCAN has no unique form for spins that can tilt. On 60 random magnets with small cells, in the DFT code but with smearing, older PAW data and coarser k-meshes, the spin–orbit part in its multicollinear form, which we trust less, differed from the projected form's by a median of 21%, and had the other sign for 6."}, "notes": ["The anisotropy field is 2K/M, the magnetic hardness is √(K/μ₀M²), and the bound on the energy product is for a coercivity as large as that field.", "The anisotropy is for 0 K, and includes the dipolar energy. We haven't tested the orbital moments against measurements.", "An element's sites are numbered as they come in the structure.", "The remaining notes are on the crystal's structure and ground state.", "r²SCAN puts the magnetic metals Cr, Fe and Co too low in energy beside many of their compounds, so one that has been made can seem unstable, most of all where that element is among its competing phases.", "r²SCAN can give a metal moments that are too large, or that the real one lacks, and can choose the wrong order."], "structure": {"cell": {"a": 4.153, "c": 6.002}, "sites": [["Ti", "1a", 0, 0, 0], ["Mn", "1c", 0.5, 0.5, 0.5], ["Co", "2g", 0, 0.5, 0.2507], ["Rh", "2g", 0, 0.5, 0.7514], ["Al", "1b", 0.5, 0.5, 0], ["Al", "1d", 0, 0, 0.5]], "relaxed_in": "r²SCAN", "starting_structure": "a calculated one from the Open Quantum Materials Database"}, "values": {"anisotropy_constant_MJ_per_m3": 0.1, "anisotropy_energy_meV_per_magnetic_atom": 0.022, "easy_axis": "c", "direction_is_clear_of_the_k_point_error": true, "anisotropy_field_T": 0.45, "magnetic_hardness_parameter": 0.63, "bound_on_the_energy_product_kJ_per_m3": 63, "spin_magnetisation_T": 0.56, "orbital_moments_μB": {"spins along c": {"Ti": -0.006, "Mn": 0.019, "Co": 0.027, "Rh": -0.003}, "spins along a": {"Ti": -0.009, "Mn": 0.02, "Co": 0.03, "Rh": 0.0}}}, "ground_state": {"method": "r²SCAN", "program": "dft", "energy_above_hull_meV_per_atom": 33, "magnetic_order": "ferromagnetic"}, "notes_on_the_results": {"notes": ["Spin–orbit coupling is added to the collinear state by second variation. In r²SCAN the spin moments within atomic spheres are Ti −0.39, Mn 3.51, Co 1.17, Rh 0.13, Al1 −0.04, Al2 −0.09 μB. The magnetic atoms are taken to be those of Mn and Co.", "The easy axis is c. Spins at right angles to it, along a, cost 0.0216 meV per magnetic atom more, so K = 0.100 MJ/m³, to within about 0.034 from the k-points and how they are summed.", "In meV per magnetic atom, the energy along a less that along c is made of +0.0296 from spin–orbit coupling in second variation with smearing, −0.0009 from removing the smearing and −0.0071 from the dipolar fields between the atoms (without a sample's shape). Half the change in each element's spin–orbit energy is Ti −0.0018, Mn −0.0028, Co +0.0015, Rh +0.0276, Al +0.0006. That splits what two elements cause together equally between them, and would add up to the first part if second order were exact.", "Orbital moments are means over a site's atoms, projected on orthogonalised (Löwdin) atomic orbitals, in second variation, and positive where parallel to the atom's spin.", "The dipolar part is summed over the spin density of the run without spin–orbit coupling. It leaves out each atom's field on itself, taking an atom to be all the points that lie nearest to it. With touching spheres as the atoms, it would be −0.0070 meV per magnetic atom, in place of −0.0071.", "In its projected form, r²SCAN sees the spin density only along the direction that is being tested, so a tilt of the spins away from that direction has no exchange field. Symmetry lets the spins cant when they lie along some of these directions. The projected form leaves out the energy of that canting, which can exceed the whole anisotropy, and reverse its sign.", "The finest k-mesh has 3,456 points. The directions' energies are summed on it by tetrahedra, which have no smearing but converge more slowly with the k-mesh. The density, the spin and orbital moments and the elements' shares have a Gaussian smearing of 0.1 eV. The PAW data and the cutoff, of 561 eV, are the defaults of the DFT code."]}, "run_times": {"this_property": ["r²SCAN single point (8 atoms, 432 k-points, spin-polarised): 57 s on 4 vCPUs (Intel Xeon).", "NumPy and SciPy, dipolar sum over the spin density: 6 s on 4 vCPUs (Intel Xeon).", "r²SCAN single point with force-theorem magnetic anisotropy, continued from the converged state (8 atoms, 432 k-points, 3,456-point k-mesh for the non-self-consistent bands, spin-polarised): 7.9 min on 4 vCPUs (Intel Xeon).", "Together these used 36 vCPU-minutes."]}}